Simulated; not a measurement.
{"formula": "Ca5PaN5", "space_group": "C2/m", "property": "refractive index and optical absorption", "method": {"name": "r²SCAN by independent particles, moved to HSE06's gap, without excitons, local fields, phonons or spin–orbit coupling", "program": "dft", "known_error": "In our tests on 54 crystals with direct gaps over 1.2 eV, it missed the refractive index measured below the gap by 3% on average, while Abbe numbers were about a quarter too high, and absorption near the edge was often only half the measured."}, "notes": ["The onsets share the error of HSE06's gap. In our three tests on gaps that end in an empty f level, HSE06 without spin–orbit coupling lay 0 to 1.1 eV above the measured optical gap.", "The remaining notes are on the crystal's structure and ground state.", "Few compounds of Pa have been made, so a missing competing phase is likelier than usual.", "With spin–orbit coupling a gap in r²SCAN is usually too narrow, so it needn't be nearer the real one than the gap without."], "caution": "Some of these results are doubtful; see the notes after them.", "structure": {"cell": {"a": 11.351, "b": 4.898, "c": 6.973, "beta": 108.49}, "sites": [["Ca", "2a", 0, 0, 0], ["Ca", "4i", 0.3084, 0, 0.1728], ["Ca", "4i", 0.3224, 0, 0.6429], ["Pa", "2c", 0, 0, 0.5], ["N", "2d", 0, 0.5, 0.5], ["N", "4i", 0.1472, 0, 0.3342], ["N", "4i", 0.1556, 0, 0.8152]], "relaxed_in": "r²SCAN", "starting_structure": "a calculated one from the Alexandria database"}, "values": {"refractive_index_at_long_wavelengths": 2.55, "electronic_permittivity": 6.5, "refractive_index_at_589_nm": 2.63, "refractive_index_at_589_nm_by_polarisation": {"at 8° from a": 2.36, "along b": 2.76, "nearly perpendicular to the ab plane": 2.78}, "birefringence_at_long_wavelengths": 0.154, "birefringence_at_589_nm": 0.413, "abbe_number": null, "onset_of_direct_absorption_at_1_per_μm_eV": 1.24, "onset_above_band_gap_eV": 0.42, "onset_of_direct_absorption_at_10_per_μm_eV": 1.9, "direct_absorption_at_589_nm_per_μm": 11, "efficiency_of_an_ideal_solar_cell_0.5_μm_thick_by_direct_absorption_percent": 21.1}, "ground_state": {"method": "r²SCAN", "program": "dft", "energy_above_hull_meV_per_atom": 33, "magnetic_order": "none"}, "notes_on_the_results": {"notes": ["Every transition is moved up by 0.64 eV, which makes the least direct gap 0.84 eV, as in HSE06. That is also its band gap, to within 0.02 eV.", "The transition across r²SCAN's least direct gap, at Γ, is forbidden or nearly so: its Kane energy 2|p|²/m is under 0.01 eV. The first transition at that point whose mean Kane energy is 1 eV or more lies 2.59 eV higher.", "Direct absorption that is under 1 per μm, but can still matter in a thick piece, begins at the least direct gap of 0.84 eV.", "Some polarisation reaches 1 per μm at 0.95 eV, and at 1.56 eV all of them do, a spread of 0.61 eV. The first polarisation lies at 37° from c and the last along b, 90° apart.", "Up to 8 eV, the mean ε₂, smoothed by 0.1 eV, has peaks of 2.8 at 2.0 eV, 6.5 at 4.3 eV and 5.2 at 5.9 eV.", "Light of 589 nm lies above the direct gap, so the index there is the real part of a complex one, which we haven't tested and which can change fast with the wavelength. The mean index doesn't rise from 656 nm to 486, where it is 2.81 and 2.43, so it has no Abbe number.", "Sunlight (AM1.5G) offers 53.3 mA/cm² above the band gap of 0.82 eV, of which a film 500 nm thick on a mirror, with no reflection at its front, absorbs 43.2. With only the radiative loss of a perfect absorber with that gap, a film's efficiency would be 21.1%. That is as uncertain as the absorption near the edge.", "The shift exceeds the gap that it corrects, so the strength of the absorption near the edge is uncertain. If p, d or f levels of Pa form a band edge, spin–orbit coupling mixes them, which can brighten a weak or forbidden transition, though not one that parity forbids, and can shrink the spread between polarisations. r²SCAN misplaces the f levels of Pa, so the transitions from or to them are unreliable.", "Spin–orbit coupling, which is left out, narrows the least direct gap by 0.23 eV, and may move the onsets by as much.", "The remaining notes are on the crystal's structure and ground state.", "In r²SCAN, a gap as narrow as this crystal's is often half the real one, or less.", "Spin–orbit coupling takes the ground state's density of states at the Fermi level from 0.00 to 0.04 per eV per atom."]}, "run_times": {"this_property": ["HSE06 single point with band energies, 2 runs (11 atoms, 100 k-points): 2.2 min (bands at 4 k-points) and 2.7 min (bands at 5 k-points) on 16 vCPUs (Intel Xeon).", "HSE06 single point (11 atoms, 100 k-points): 75 s on 16 vCPUs (Intel Xeon).", "r²SCAN single point with independent-particle optics (11 atoms, 200 k-points, 100-point k-mesh for the optics, 119 bands, k·p interpolation between the k-points): 1.9 min on 4 vCPUs (Intel Xeon).", "r²SCAN single point with independent-particle optics (11 atoms, 200 k-points, 1 k-point for the optics, 51 empty bands): 51 s on 4 vCPUs (Intel Xeon).", "Together these used 1.8 vCPU-hours."]}}